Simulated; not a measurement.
{"formula": "RbNaGa2H8", "space_group": "R-3", "property": "relaxed structure and formation energy", "method": {"name": "r²SCAN", "program": "dft", "known_error": "On compounds other than oxides and halides in our tests, it missed measured formation enthalpies by 0.06 eV per atom and volumes by 1.6% on average. Its competing phases and elements may have used any of our builds. Put on one zero, their energies agreed within 0.13 meV per atom in nine of ten, but about one magnetic run in fifty ended in another state."}, "notes": ["A learned potential took the relaxation's first steps, and DFT finished it. No distortion of lower symmetry was looked for, except any that an order of spins or orbitals brings, so the crystal may be unstable against one.", "The hull is built from a list of measured and predicted phases of these elements, in the same method. Most of those were relaxed by a learned potential and then loosely by DFT, which in a few left the potential's cell as it was.", "The formation energy leaves out zero-point energy, which matters with so much hydrogen.", "A label such as H1 counts that element's sites, in the structure's order.", "The formation energy is relative to bcc Rb, bcc Na, α-Ga and H₂ molecules.", "Our list of phases has no other structure of this formula, so none was compared.", "The gap in r²SCAN is typically 20 to 30% too narrow, by our tests."], "structure": {"cell": {"a": 5.15, "c": 23.799}, "sites": [["Rb", "3a", 0, 0, 0], ["Na", "3b", 0, 0, 0.5], ["Ga", "6c", 0, 0, 0.2453], ["H", "6c", 0, 0, 0.3122], ["H", "18f", 0.0088, 0.2968, 0.775]], "relaxed_in": "r²SCAN", "before_relaxation": {"source": "a calculated one from the Alexandria database", "space_group": "R-3", "cell": {"a": 5.122, "c": 23.848}, "sites": [["Rb", "3a", 0, 0, 0], ["Na", "3b", 0, 0, 0.5], ["Ga", "6c", 0, 0, 0.2447], ["H", "6c", 0, 0, 0.3122], ["H", "18f", 0.0145, 0.3037, 0.7753]]}}, "values": {"formation_energy_eV_per_atom": -0.209, "energy_above_hull_meV_per_atom": 5, "cohesive_energy_eV_per_atom": 2.39, "band_gap_eV": 5.63, "gap_is_direct": false, "least_direct_gap_eV": 5.82, "density_g_per_cm3": 2.33, "volume_Å3_per_atom": 15.19, "magnetic_order": "none", "dimensions_of_bonding": 3, "is_polar": false, "nearest_neighbours_Å": {"Ga–H": 1.58, "Na–H": 2.32, "Rb–H": 3.02}, "neighbours": {"Rb": "12 H (6 at 3.02 and 6 at 3.14 Å) [distorted RbH₁₂ cuboctahedron]", "Na": "6 H at 2.32 Å [NaH₆ octahedron]", "Ga": "4 H (3 at 1.58 and 1 at 1.59 Å) [GaH₄ tetrahedron]", "H1": "1 Ga at 1.59 Å and 3 Rb at 3.02 Å", "H2": "1 Ga at 1.58 Å, 1 Na at 2.32 Å and 1 Rb at 3.14 Å"}, "shortest_distances_of_other_pairs_Å": {"Na–Ga": 3.51, "Rb–Ga": 3.64}, "lowest_mixture_of_other_formulas": [{"formula": "NaGaH4", "space_group": "Cmcm", "share_of_atoms": 0.5, "formation_energy_eV_per_atom": -0.165, "structure_is_from": "the Materials Project"}, {"formula": "RbGaH4", "space_group": "Pnma", "share_of_atoms": 0.5, "formation_energy_eV_per_atom": -0.262, "structure_is_from": "the Materials Project"}], "energy_above_that_mixture_meV_per_atom": 5}, "notes_on_the_results": {"notes": ["Through its 6 H, Na shares corners with 6 Ga. Through its 4 H, Ga shares corners with 3 Na. That count leaves out Rb.", "No moments survive from a start with parallel spins.", "The band gap is indirect, from a point near k = (0, 0.17, 0.33) to the zone-boundary point k = (0, 0.5, 1). The least direct gap lies at a point near k = (0.01, 0.32, 1.21). Here k is in the reciprocal axes of the conventional cell."]}, "run_times": {"relaxation_and_ground_state": ["The learned potential PET-MAD, first guess at the structure, which DFT may not use (12 atoms): 14 s on 4 vCPUs (AMD EPYC).", "r²SCAN single point, 2 runs (12 atoms): 5 s (196 k-points) and 9 s (49 k-points, spin-polarised) on 4 vCPUs (Intel Xeon).", "r²SCAN relaxation (12 atoms, 49 k-points, 5 steps): 10 s on 4 vCPUs (Intel Xeon).", "r²SCAN single point with band energies, 3 runs (12 atoms, 49 k-points): from 6 s (bands at 70 k-points) to 8 s (bands at 38 k-points) on 4 vCPUs (Intel Xeon), summing to 21 s.", "Together these used 3.9 vCPU-minutes."]}}